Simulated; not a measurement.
{"formula": "Ba5P9", "space_group": "Fdd2", "property": "electric field gradients and quadrupole couplings", "method": {"name": "r²SCAN+rVV10", "program": "dft", "known_error": "In our tests on 74 crystals, 83 quadrupole couplings of various elements lay typically 10% from the measured ones, and within 25% four times in five, though small ones can be far off."}, "notes": ["The gradients are for atoms at rest. Vzz is the tensor's principal value of largest size. A coupling is the size of eQVzz/h, for the isotope's tabulated quadrupole moment Q (Stone, IAEA, INDC(NDS)-0833, 2021). A site's number counts its element's sites in the structure's order."], "caution": "Some of these results are doubtful; see the notes after them.", "values": {"sites": {"Ba1": {"Vzz_1e21_V_per_m2": 7.45, "asymmetry": 0.33, "Vzz_axis": "towards a neighbouring P", "isotope": "137Ba", "quadrupole_coupling_size_MHz": 42.5, "highest_NQR_line_MHz": 21.7}, "Ba2": {"Vzz_1e21_V_per_m2": 5.43, "asymmetry": 0.91, "Vzz_axis": "at 80° to its shortest bond (to P)", "isotope": "137Ba", "quadrupole_coupling_size_MHz": 31.0, "highest_NQR_line_MHz": 17.5}, "Ba3": {"Vzz_1e21_V_per_m2": 5.26, "asymmetry": 1.0, "isotope": "137Ba", "quadrupole_coupling_size_MHz": 30.0, "highest_NQR_line_MHz": 17.3}, "P1": {"Vzz_1e21_V_per_m2": -10.5, "asymmetry": 0.61}, "P2": {"Vzz_1e21_V_per_m2": 7.8, "asymmetry": 0.72}, "P3": {"Vzz_1e21_V_per_m2": 7.96, "asymmetry": 0.68}, "P4": {"Vzz_1e21_V_per_m2": 9.93, "asymmetry": 0.33}, "P5": {"Vzz_1e21_V_per_m2": -9.28, "asymmetry": 0.8}}}, "structure": {"cell": {"a": 15.687, "b": 18.969, "c": 10.256}, "sites": [["Ba", "8a", 0, 0, 0], ["Ba", "16b", 0.0125, 0.1828, 0.7677], ["Ba", "16b", 0.0155, 0.1088, 0.3641], ["P", "8a", 0, 0, 0.6165], ["P", "16b", 0.04, 0.3238, 0.5917], ["P", "16b", 0.0979, 0.1754, 0.0594], ["P", "16b", 0.1058, 0.2394, 0.491], ["P", "16b", 0.1145, 0.0284, 0.73]], "relaxed_in": "r²SCAN+rVV10", "starting_structure": "a measured one from the Crystallography Open Database"}, "ground_state": {"method": "r²SCAN+rVV10", "program": "dft", "energy_above_hull_meV_per_atom": 0, "magnetic_order": "none"}, "notes_on_the_results": {"notes": ["At P1, P2, P3, P4 and P5, a coarser mesh of k-points may change the gradient by up to a quarter, or by 0.04 × 10²¹ V/m² where it is small.", "Where the asymmetry is near 1, Vzz's sign and axis say little."]}, "run_times": {"this_property": ["r²SCAN+rVV10 single point with electric field gradients, 2 runs (28 atoms): 22 s (72 k-points) and 38 s (189 k-points) on 16 vCPUs (AMD EPYC)."]}}